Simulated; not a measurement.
{"series": "Competing phases: rutile TiO₂ with n times 1 Sn for Ti, with its cations in a quasi-random order, stress-free", "what_changes": "the share", "about": "These values are gathered from the members' own records, and the series may have further members that aren't given here. A pair of members is compared in the methods that have both. The methods disagree on it if two put it in opposite orders, each by more than any stated margin, and it's otherwise too close to tell if one is within that margin. Signs are counted likewise. A percentage is null where the mean size is within the margin. Agreement between methods doesn't show that they're right.", "quantities": [{"quantity": "the anatase phase's energy over the rutile one's, in meV per formula unit", "methods_and_checks": [{"for": ["n = 0"], "about": "DFT in VASP at 0 K, in small ordered cells, from structures that the learned potential PET-MAD proposed. Each functional has its own relaxations, but for HSE06, which is on the r²SCAN+rVV10 structures. Of the checks against measurements that bear on such cells, r²SCAN+rVV10 passed none and missed 1, as the members' records say. Every method here puts undoped anatase, brookite and α-PbO₂-type TiO₂ below rutile, though all three are measured to lie above it."}, {"for": ["n = 1 in 16 formula units, Ti₁₅SnO₃₂", "n = 1 in 8 formula units, Ti₇SnO₁₆", "n = 2 in 8 formula units, Ti₆Sn₂O₁₆", "n = 3 in 8 formula units, Ti₅Sn₃O₁₆", "n = 4 in 8 formula units, Ti₄Sn₄O₁₆", "n = 5 in 8 formula units, Ti₃Sn₅O₁₆", "n = 6 in 8 formula units, Ti₂Sn₆O₁₆", "n = 7 in 8 formula units, TiSn₇O₁₆"], "about": "DFT in VASP at 0 K, in small ordered cells, from structures that the learned potential PET-MAD proposed. Each functional has its own relaxations, but for HSE06, which is on the r²SCAN+rVV10 structures. Of the checks against measurements that bear on such cells, r²SCAN+rVV10 passed none and missed 1, as the members' records say. A doped cell is one arrangement in one shape of cell, either of which can decide the sign of a change. Every method here puts undoped anatase, brookite and α-PbO₂-type TiO₂ below rutile, though all three are measured to lie above it."}], "members": [{"member": "n = 0", "r²SCAN+rVV10": -4.3, "PBEsol": -62.8, "LDA": -34.6, "HSE06": -91.3}, {"member": "n = 1 in 16 formula units, Ti₁₅SnO₃₂", "r²SCAN+rVV10": 13.9, "PBEsol": -47.3, "LDA": -17.8, "HSE06": -77.4}, {"member": "n = 1 in 8 formula units, Ti₇SnO₁₆", "r²SCAN+rVV10": 29.7, "PBEsol": -33.6, "LDA": -3.5, "HSE06": -59.7}, {"member": "n = 2 in 8 formula units, Ti₆Sn₂O₁₆", "note": "As the cell repeats, its added Sn atoms form endless rows of sites under 4.7 Å apart.", "r²SCAN+rVV10": 53.0, "PBEsol": -16.0, "LDA": 15.7, "HSE06": -39.0}, {"member": "n = 3 in 8 formula units, Ti₅Sn₃O₁₆", "note": "As the cell repeats, its added Sn atoms form endless rows of sites under 4.7 Å apart.", "r²SCAN+rVV10": 93.5, "PBEsol": 20.2, "LDA": 54.9, "HSE06": -1.1}, {"member": "n = 4 in 8 formula units, Ti₄Sn₄O₁₆", "note": "As the cell repeats, its added Sn atoms form an endless network of sites under 4.7 Å apart.", "r²SCAN+rVV10": 142.2, "PBEsol": 66.4, "LDA": 102.3, "HSE06": 46.3}, {"member": "n = 5 in 8 formula units, Ti₃Sn₅O₁₆", "note": "As the cell repeats, its remaining Ti atoms form endless rows of sites under 4.7 Å apart.", "r²SCAN+rVV10": 168.6, "PBEsol": 86.7, "LDA": 125.6, "HSE06": 68.3}, {"member": "n = 6 in 8 formula units, Ti₂Sn₆O₁₆", "note": "As the cell repeats, its remaining Ti atoms form endless rows of sites under 4.7 Å apart.", "r²SCAN+rVV10": 206.5, "PBEsol": 119.9, "LDA": 161.6, "HSE06": 102.5}, {"member": "n = 7 in 8 formula units, TiSn₇O₁₆", "r²SCAN+rVV10": 264.1, "PBEsol": 176.4, "LDA": 221.9, "HSE06": 156.8}], "agreement": {"margin": 1.5, "all methods": {"on_each_member's_sign": {"agree": 5, "disagree": 3, "too_close_to_tell": 1}, "on_each_pair's_order": {"agree": 36, "disagree": 0}}, "PBEsol against r²SCAN+rVV10": {"on_each_member's_sign": {"agree": 6, "disagree": 3}, "on_each_pair's_order": {"agree": 36, "disagree": 0}, "mean_difference": -73.0, "mean_absolute_difference_as_percent_of_the_mean_size": 67.4, "mean_absolute_difference_in_changes_between_members_as_percent_of_their_mean_size": 11.7}, "LDA against r²SCAN+rVV10": {"on_each_member's_sign": {"agree": 7, "disagree": 2}, "on_each_pair's_order": {"agree": 36, "disagree": 0}, "mean_difference": -37.9, "mean_absolute_difference_as_percent_of_the_mean_size": 35.0, "mean_absolute_difference_in_changes_between_members_as_percent_of_their_mean_size": 5.6}, "HSE06 against r²SCAN+rVV10": {"on_each_member's_sign": {"agree": 5, "disagree": 3, "too_close_to_tell": 1}, "on_each_pair's_order": {"agree": 36, "disagree": 0}, "mean_difference": -95.8, "mean_absolute_difference_as_percent_of_the_mean_size": 88.3, "mean_absolute_difference_in_changes_between_members_as_percent_of_their_mean_size": 7.3}}}, {"quantity": "the brookite phase's energy over the rutile one's, in meV per formula unit", "methods_and_checks": [{"for": ["n = 0"], "about": "DFT in VASP at 0 K, in small ordered cells, from structures that the learned potential PET-MAD proposed. Each functional has its own relaxations, but for HSE06, which is on the r²SCAN+rVV10 structures. Of the checks against measurements that bear on such cells, r²SCAN+rVV10 passed none and missed 1, as the members' records say. Every method here puts undoped anatase, brookite and α-PbO₂-type TiO₂ below rutile, though all three are measured to lie above it."}, {"for": ["n = 1 in 16 formula units, Ti₁₅SnO₃₂", "n = 1 in 8 formula units, Ti₇SnO₁₆", "n = 2 in 8 formula units, Ti₆Sn₂O₁₆", "n = 3 in 8 formula units, Ti₅Sn₃O₁₆", "n = 4 in 8 formula units, Ti₄Sn₄O₁₆", "n = 5 in 8 formula units, Ti₃Sn₅O₁₆", "n = 6 in 8 formula units, Ti₂Sn₆O₁₆", "n = 7 in 8 formula units, TiSn₇O₁₆"], "about": "DFT in VASP at 0 K, in small ordered cells, from structures that the learned potential PET-MAD proposed. Each functional has its own relaxations, but for HSE06, which is on the r²SCAN+rVV10 structures. Of the checks against measurements that bear on such cells, r²SCAN+rVV10 passed none and missed 1, as the members' records say. A doped cell is one arrangement in one shape of cell, either of which can decide the sign of a change. Every method here puts undoped anatase, brookite and α-PbO₂-type TiO₂ below rutile, though all three are measured to lie above it."}], "members": [{"member": "n = 0", "r²SCAN+rVV10": -15.7, "PBEsol": -41.3, "LDA": -31.4, "HSE06": -40.8}, {"member": "n = 1 in 16 formula units, Ti₁₅SnO₃₂", "r²SCAN+rVV10": -4.5, "PBEsol": -30.8, "LDA": -20.4, "HSE06": -31.5}, {"member": "n = 1 in 8 formula units, Ti₇SnO₁₆", "r²SCAN+rVV10": 5.5, "PBEsol": -20.7, "LDA": -10.2, "HSE06": -19.4}, {"member": "n = 2 in 8 formula units, Ti₆Sn₂O₁₆", "note": "As the cell repeats, its added Sn atoms form endless rows of sites under 4.7 Å apart.", "r²SCAN+rVV10": 26.4, "PBEsol": -1.4, "LDA": 11.6, "HSE06": -0.5}, {"member": "n = 3 in 8 formula units, Ti₅Sn₃O₁₆", "note": "As the cell repeats, its added Sn atoms form endless rows of sites under 4.7 Å apart.", "r²SCAN+rVV10": 54.3, "PBEsol": 25.5, "LDA": 37.1, "HSE06": 27.4}, {"member": "n = 4 in 8 formula units, Ti₄Sn₄O₁₆", "note": "As the cell repeats, its added Sn atoms form an endless network of sites under 4.7 Å apart.", "r²SCAN+rVV10": 83.3, "PBEsol": 53.0, "LDA": 65.3, "HSE06": 55.8}, {"member": "n = 5 in 8 formula units, Ti₃Sn₅O₁₆", "note": "As the cell repeats, its remaining Ti atoms form endless rows of sites under 4.7 Å apart.", "r²SCAN+rVV10": 111.5, "PBEsol": 79.8, "LDA": 93.5, "HSE06": 81.0}, {"member": "n = 6 in 8 formula units, Ti₂Sn₆O₁₆", "note": "As the cell repeats, its remaining Ti atoms form endless rows of sites under 4.7 Å apart.", "r²SCAN+rVV10": 133.7, "PBEsol": 97.2, "LDA": 114.0, "HSE06": 99.8}, {"member": "n = 7 in 8 formula units, TiSn₇O₁₆", "r²SCAN+rVV10": 169.6, "PBEsol": 133.2, "LDA": 152.0, "HSE06": 133.5}], "agreement": {"margin": 1.5, "all methods": {"on_each_member's_sign": {"agree": 7, "disagree": 1, "too_close_to_tell": 1}, "on_each_pair's_order": {"agree": 36, "disagree": 0}}, "PBEsol against r²SCAN+rVV10": {"on_each_member's_sign": {"agree": 7, "disagree": 1, "too_close_to_tell": 1}, "on_each_pair's_order": {"agree": 36, "disagree": 0}, "mean_difference": -30.0, "mean_absolute_difference_as_percent_of_the_mean_size": 44.6, "mean_absolute_difference_in_changes_between_members_as_percent_of_their_mean_size": 6.1}, "LDA against r²SCAN+rVV10": {"on_each_member's_sign": {"agree": 8, "disagree": 1}, "on_each_pair's_order": {"agree": 36, "disagree": 0}, "mean_difference": -17.0, "mean_absolute_difference_as_percent_of_the_mean_size": 25.2, "mean_absolute_difference_in_changes_between_members_as_percent_of_their_mean_size": 2.3}, "HSE06 against r²SCAN+rVV10": {"on_each_member's_sign": {"agree": 7, "disagree": 1, "too_close_to_tell": 1}, "on_each_pair's_order": {"agree": 36, "disagree": 0}, "mean_difference": -28.8, "mean_absolute_difference_as_percent_of_the_mean_size": 42.8, "mean_absolute_difference_in_changes_between_members_as_percent_of_their_mean_size": 5.5}}}, {"quantity": "the α-PbO₂-type phase's energy over the rutile one's, in meV per formula unit", "methods_and_checks": [{"for": ["n = 0"], "about": "DFT in VASP at 0 K, in small ordered cells, from structures that the learned potential PET-MAD proposed. Each functional has its own relaxations, but for HSE06, which is on the r²SCAN+rVV10 structures. Of the checks against measurements that bear on such cells, r²SCAN+rVV10 passed none and missed 1, as the members' records say. Every method here puts undoped anatase, brookite and α-PbO₂-type TiO₂ below rutile, though all three are measured to lie above it."}, {"for": ["n = 1 in 16 formula units, Ti₁₅SnO₃₂", "n = 1 in 8 formula units, Ti₇SnO₁₆", "n = 2 in 8 formula units, Ti₆Sn₂O₁₆", "n = 3 in 8 formula units, Ti₅Sn₃O₁₆", "n = 4 in 8 formula units, Ti₄Sn₄O₁₆", "n = 5 in 8 formula units, Ti₃Sn₅O₁₆", "n = 6 in 8 formula units, Ti₂Sn₆O₁₆", "n = 7 in 8 formula units, TiSn₇O₁₆"], "about": "DFT in VASP at 0 K, in small ordered cells, from structures that the learned potential PET-MAD proposed. Each functional has its own relaxations, but for HSE06, which is on the r²SCAN+rVV10 structures. Of the checks against measurements that bear on such cells, r²SCAN+rVV10 passed none and missed 1, as the members' records say. A doped cell is one arrangement in one shape of cell, either of which can decide the sign of a change. Every method here puts undoped anatase, brookite and α-PbO₂-type TiO₂ below rutile, though all three are measured to lie above it."}], "members": [{"member": "n = 0", "r²SCAN+rVV10": -26.6, "PBEsol": -22.4, "LDA": -28.5, "HSE06": -6.2}, {"member": "n = 1 in 16 formula units, Ti₁₅SnO₃₂", "r²SCAN+rVV10": -29.5, "PBEsol": -25.8, "LDA": -32.2, "HSE06": -11.3}, {"member": "n = 1 in 8 formula units, Ti₇SnO₁₆", "r²SCAN+rVV10": -32.7, "PBEsol": -28.5, "LDA": -35.6, "HSE06": -12.3}, {"member": "n = 2 in 8 formula units, Ti₆Sn₂O₁₆", "note": "As the cell repeats, its added Sn atoms form endless rows of sites under 4.7 Å apart.", "r²SCAN+rVV10": -38.6, "PBEsol": -35.5, "LDA": -42.0, "HSE06": -18.8}, {"member": "n = 3 in 8 formula units, Ti₅Sn₃O₁₆", "note": "As the cell repeats, its added Sn atoms form endless rows of sites under 4.7 Å apart.", "r²SCAN+rVV10": -26.0, "PBEsol": -23.7, "LDA": -31.3, "HSE06": -5.8}, {"member": "n = 4 in 8 formula units, Ti₄Sn₄O₁₆", "note": "As the cell repeats, its added Sn atoms form an endless network of sites under 4.7 Å apart.", "r²SCAN+rVV10": -16.5, "PBEsol": -14.3, "LDA": -23.4, "HSE06": 2.6}, {"member": "n = 5 in 8 formula units, Ti₃Sn₅O₁₆", "note": "As the cell repeats, its remaining Ti atoms form endless rows of sites under 4.7 Å apart.", "r²SCAN+rVV10": -6.8, "PBEsol": -4.7, "LDA": -13.2, "HSE06": 11.8}, {"member": "n = 6 in 8 formula units, Ti₂Sn₆O₁₆", "note": "As the cell repeats, its remaining Ti atoms form endless rows of sites under 4.7 Å apart.", "r²SCAN+rVV10": -11.1, "PBEsol": -12.7, "LDA": -19.7, "HSE06": 6.4}, {"member": "n = 7 in 8 formula units, TiSn₇O₁₆", "r²SCAN+rVV10": 19.6, "PBEsol": 19.2, "LDA": 11.7, "HSE06": 37.6}], "agreement": {"margin": 1.5, "all methods": {"on_each_member's_sign": {"agree": 6, "disagree": 3}, "on_each_pair's_order": {"agree": 33, "disagree": 0, "too_close_to_tell": 3}}, "PBEsol against r²SCAN+rVV10": {"on_each_member's_sign": {"agree": 9, "disagree": 0}, "on_each_pair's_order": {"agree": 35, "disagree": 0, "too_close_to_tell": 1}, "mean_difference": 2.2, "mean_absolute_difference_as_percent_of_the_mean_size": 11.5, "mean_absolute_difference_in_changes_between_members_as_percent_of_their_mean_size": 11.5}, "LDA against r²SCAN+rVV10": {"on_each_member's_sign": {"agree": 9, "disagree": 0}, "on_each_pair's_order": {"agree": 34, "disagree": 0, "too_close_to_tell": 2}, "mean_difference": -5.11, "mean_absolute_difference_as_percent_of_the_mean_size": 22.2, "mean_absolute_difference_in_changes_between_members_as_percent_of_their_mean_size": 14.9}, "HSE06 against r²SCAN+rVV10": {"on_each_member's_sign": {"agree": 6, "disagree": 3}, "on_each_pair's_order": {"agree": 34, "disagree": 0, "too_close_to_tell": 2}, "mean_difference": 19.1, "mean_absolute_difference_as_percent_of_the_mean_size": 83.0, "mean_absolute_difference_in_changes_between_members_as_percent_of_their_mean_size": 6.7}}}, {"quantity": "its energy over the compounds into which it could split, in meV per formula unit", "methods_and_checks": ["DFT in VASP at 0 K, in small ordered cells, from structures that the learned potential PET-MAD proposed. Each functional has its own relaxations, but for HSE06, which is on the r²SCAN+rVV10 structures. For such cells it has no check against measurements. A doped cell is one arrangement in one shape of cell, either of which can decide the sign of a change."], "members": [{"member": "n = 1 in 16 formula units, Ti₁₅SnO₃₂", "r²SCAN+rVV10": 20.3, "PBEsol": 21.5, "LDA": 23.2, "HSE06": 21.1}, {"member": "n = 1 in 8 formula units, Ti₇SnO₁₆", "r²SCAN+rVV10": 38.9, "PBEsol": 40.0, "LDA": 43.6, "HSE06": 38.3}, {"member": "n = 2 in 8 formula units, Ti₆Sn₂O₁₆", "note": "As the cell repeats, its added Sn atoms form endless rows of sites under 4.7 Å apart.", "r²SCAN+rVV10": 70.1, "PBEsol": 72.9, "LDA": 78.6, "HSE06": 69.7}, {"member": "n = 3 in 8 formula units, Ti₅Sn₃O₁₆", "note": "As the cell repeats, its added Sn atoms form endless rows of sites under 4.7 Å apart.", "r²SCAN+rVV10": 81.7, "PBEsol": 84.6, "LDA": 91.6, "HSE06": 80.6}, {"member": "n = 4 in 8 formula units, Ti₄Sn₄O₁₆", "note": "As the cell repeats, its added Sn atoms form an endless network of sites under 4.7 Å apart.", "r²SCAN+rVV10": 82.2, "PBEsol": 84.3, "LDA": 91.5, "HSE06": 81.2}, {"member": "n = 5 in 8 formula units, Ti₃Sn₅O₁₆", "note": "As the cell repeats, its remaining Ti atoms form endless rows of sites under 4.7 Å apart.", "r²SCAN+rVV10": 79.4, "PBEsol": 81.4, "LDA": 88.2, "HSE06": 79.2}, {"member": "n = 6 in 8 formula units, Ti₂Sn₆O₁₆", "note": "As the cell repeats, its remaining Ti atoms form endless rows of sites under 4.7 Å apart.", "r²SCAN+rVV10": 72.9, "PBEsol": 77.0, "LDA": 82.3, "HSE06": 73.9}, {"member": "n = 7 in 8 formula units, TiSn₇O₁₆", "r²SCAN+rVV10": 39.0, "PBEsol": 41.2, "LDA": 43.9, "HSE06": 39.9}], "agreement": {"margin": 1.5, "all methods": {"on_each_member's_sign": {"agree": 8, "disagree": 0}, "on_each_pair's_order": {"agree": 25, "disagree": 0, "too_close_to_tell": 3}}, "PBEsol against r²SCAN+rVV10": {"on_each_member's_sign": {"agree": 8, "disagree": 0}, "on_each_pair's_order": {"agree": 26, "disagree": 0, "too_close_to_tell": 2}, "mean_difference": 2.3, "mean_absolute_difference_as_percent_of_the_mean_size": 3.8, "mean_absolute_difference_in_changes_between_members_as_percent_of_their_mean_size": 4.1}, "LDA against r²SCAN+rVV10": {"on_each_member's_sign": {"agree": 8, "disagree": 0}, "on_each_pair's_order": {"agree": 26, "disagree": 0, "too_close_to_tell": 2}, "mean_difference": 7.3, "mean_absolute_difference_as_percent_of_the_mean_size": 12.1, "mean_absolute_difference_in_changes_between_members_as_percent_of_their_mean_size": 11.2}, "HSE06 against r²SCAN+rVV10": {"on_each_member's_sign": {"agree": 8, "disagree": 0}, "on_each_pair's_order": {"agree": 25, "disagree": 0, "too_close_to_tell": 3}, "mean_difference": -0.075, "mean_absolute_difference_as_percent_of_the_mean_size": 1.2, "mean_absolute_difference_in_changes_between_members_as_percent_of_their_mean_size": 3.7}}}]}